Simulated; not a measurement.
{"formula": "Sr3Ga4O9", "space_group": "P-1", "property": "point defect", "of": {"defect": "interstitial Ga"}, "method": {"name": "DD-RSH-CAM supercell at one k-point, with the atoms relaxed from where r²SCAN left them after a search in PBEsol, and corrected for its size, with r²SCAN's changes of energy in a larger supercell of 256 atoms", "program": "VASP 6.6.1, with our DFT code for the band gap and the permittivities, and pydefect 0.10.1 for the correction", "known_error": "This sort of defect wasn't checked systematically, but donors' levels deeper than 0.1 eV were 0.4 eV from measured ones on average, and anion vacancies' 0.2 eV; those tests had no larger supercell and no relaxation in the hybrid."}, "notes": ["Charges from +3 to +1 were calculated, in a supercell of 96 atoms whose images lie 11.8 Å apart. There, at one mean-value k-point, away from Γ, VASP relaxed 52 defect structures with PBEsol, and then, with r²SCAN, the best at each charge that the defect held. A relaxation stops, often at its first step in the second functional, once it is predicted to gain under 4 meV more in the first or 8 meV in the second, and that gain is counted. One that runs out of steps may have up to 50 meV left. The size correction (after Kumagai and Oba) uses a static permittivity of 8.3 to 10.1 by axis.", "Each charge's spin was chosen at a k-point that splits degenerate levels, and in PBEsol unless another came close there, so a higher one may be the true one. Only its likeliest places were calculated, so a lower one may have been missed. Only the nearest neighbours are listed, so longer bonds may be left out.", "In our tests on nine oxides of Zn, Cd or main-group metals, DD-RSH-CAM's gap was always wider than the measured one, by 0.7 eV on average. So this gap may be too wide, and levels may lie nearer one edge or both than is given.", "The remaining notes are on the crystal's structure and ground state.", "The gap in r²SCAN is typically 20 to 30% too narrow, by our tests."], "caution": "Some of these results are doubtful; see the notes after them.", "structure": {"cell": {"a": 6.752, "b": 8.037, "c": 9.721, "alpha": 85.1, "beta": 72.56, "gamma": 74.36}, "sites": [["Sr", "2i", 0.0587, 0.0521, 0.1889], ["Sr", "2i", 0.1855, 0.5684, 0.177], ["Sr", "2i", 0.3132, 0.2148, 0.4605], ["Ga", "2i", 0.2511, 0.7496, 0.4434], ["Ga", "2i", 0.3355, 0.5515, 0.7336], ["Ga", "2i", 0.3906, 0.1709, 0.8006], ["Ga", "2i", 0.4388, 0.8055, 0.919], ["O", "2i", 0.0195, 0.8168, 0.3761], ["O", "2i", 0.206, 0.3734, 0.7632], ["O", "2i", 0.2171, 0.7409, 0.6383], ["O", "2i", 0.2425, 0.0155, 0.8984], ["O", "2i", 0.292, 0.2423, 0.2027], ["O", "2i", 0.3016, 0.6359, 0.9123], ["O", "2i", 0.377, 0.5223, 0.371], ["O", "2i", 0.4104, 0.801, 0.1143], ["O", "2i", 0.4368, 0.8973, 0.3849]], "relaxed_in": "r²SCAN", "starting_structure": "a calculated one from the Materials Project"}, "values": {"host_band_gap_eV": 6.76, "stable_charges": null, "transition_levels": [{"charges": "+3/+1", "above_valence_band_eV": 4.12, "below_conduction_band_eV": 2.64}, {"charges": "+1/0", "above_valence_band_eV": null, "below_conduction_band_eV": null}]}, "ground_state": {"method": "r²SCAN", "program": "our DFT code", "energy_above_hull_meV_per_atom": 0, "magnetic_order": "none"}, "notes_on_the_results": {"notes": ["VASP then relaxed the perfect cell and three of the defect's structures in DD-RSH-CAM, on the same lattice. The perfect cell's atoms moved by up to 0.08 Å, which gained 0.56 eV, and the defect's structures were given the same moves beforehand. The valence-band top is the perfect cell's highest level, moved by r²SCAN's step from its k-point to the true top. The gap of 6.76 eV is DD-RSH-CAM's by our DFT code on r²SCAN's structure, plus the 0.16 eV by which relaxing widened it at the cell's k-point. DD-RSH-CAM's share of exact exchange falls from 100% at short range to 32% at long range, which is the inverse of the crystal's electronic permittivity, and is half way between at 0.4 Å.", "The study in r²SCAN has these doubts. No charge more negative than +1 was calculated. The defect may rearrange again to take more carriers, so which of those are stable isn't known. The hybrid started only from its structures, so a level beside a charge of 0 isn't settled here either.", "With r²SCAN, VASP also relaxed the states that are stable or nearly so in a larger supercell, of 256 atoms whose images lie 15.7 Å apart, and corrected them likewise. That changed their energies by +0.13 eV at +3, +0.08 eV at +2 and +0.12 eV at +1. DD-RSH-CAM wasn't run in that cell, and its energies at those charges are given the same changes.", "As the Fermi level rises through the gap, the defect's charge seems to go from +3 to +1, then 0. (+3/+1) lies 4.12 eV above the valence-band top and 2.64 eV below the conduction-band bottom. It takes more than one electron at once (negative U), and there the charge +2 lies 0.21 eV higher. (+1/0) is shallow: no supercell had that charge, and a hydrogen-like model with a calculated band mass of 0.38 free-electron masses binds it by roughly 0.06 eV. No negative state was found to be stable in the gap.", "Counting from the valence-band top, the study from r²SCAN's energies, in HSE06's gap of 4.6 eV, has (+3/+1) at 2.45 eV; (+1/0) shallow, about 0.06 eV from the conduction-band bottom by a hydrogen-like model. That puts (+3/+1) 2.19 eV below HSE06's conduction-band bottom. Not all of that study's levels are settled.", "At a charge of +3, it has 4 O at 1.83 to 1.93 Å, and 2 Sr atoms have moved 0.7 to 0.8 Å away from it. At a charge of +1, it has 3 O at 1.89 to 2.06 Å, and one Ga atom has moved 1.3 Å away from it.", "The defect's own relaxation in DD-RSH-CAM gained 0.35 eV at +3, 0.23 eV at +2 and 0.18 eV at +1.", "The following capture's numbers are only for information, and aren't settled, since one of its two states isn't counted as stable. At a charge of +1 the defect can capture a hole from the valence-band top, which frees 3.90 eV. The atoms then move, by 3.7 amu^½ Å in mass-weighted distance, and give 1.38 eV to phonons, so the emission peaks at 2.52 eV. Of that relaxation, 0.36 eV is the correction for the cell's size, mostly for the ions' polarisation beyond it. The motion and its forces are only those within the cell. By the forces that set off that motion, the phonons' mean energy is 56 meV, and so the Huang–Rhys factor is 25. That makes the band 0.66 eV wide at half its height in the cold, and 0.74 eV at 300 K. The two states' parabolas cross 1.1 eV up, which is the classical barrier to capture without light. Any error in DD-RSH-CAM's gap passes into these energies. This capture is at the level (+2/+1), 3.90 eV above the valence-band top and 2.86 eV below the conduction-band bottom. That isn't among the levels above, since the state at a charge of +2 misses being stable by 0.21 eV where it comes nearest. In that state, with one unpaired electron and 53% of the atoms' spin on one Ga, it has 3 O at 1.80 to 1.91 Å, and one Ga atom has moved 1.4 Å away from it.", "At a charge of +3 at least one starting structure didn't settle, or rearranged the whole cell, and is left out. No run was made at a charge of 0, so a deeper state there isn't ruled out. No run was made at a negative charge, since the search stops where PBEsol shows no level of the defect's own for more electrons, so such a state isn't ruled out. No search was made for a distortion that traps its electron on the host's atoms, and one so light is taken to stay free."]}, "run_times": {"this_property": ["Our DFT code, r²SCAN DFPT permittivity and Born charges with their ground state (32 atoms, 24 k-points, further k-points of its own for the field's response): 49 s on 16 vCPUs (AMD EPYC).", "Our DFT code, RPA@r²SCAN dielectric matrix at one q-point with its ground state (32 atoms, 2 k-points, 2,022 empty bands, 150 eV screening cutoff): 63 s on 16 vCPUs (AMD EPYC).", "Our DFT code, DD-RSH-CAM single point (32 atoms, 12 k-points): 4.8 min on 16 vCPUs (Intel Xeon).", "Our DFT code, DD-RSH-CAM's screened stand-in single point with band energies (32 atoms, 12 k-points, bands at 7 k-points): 6.5 min on 16 vCPUs (AMD EPYC).", "Our DFT code, r²SCAN single point (32 atoms, 24 k-points): 13 s on 4 vCPUs (Intel Xeon 6975P-C).", "Our DFT code, HSE06 single point with band energies (32 atoms, 12 k-points, bands at 7 k-points): 5.2 min on 16 vCPUs (AMD EPYC).", "Our DFT code, r²SCAN single point with band energies (32 atoms, 60 k-points, bands at 4 k-points): 36 s on 4 vCPUs (AMD EPYC 9R45).", "Our DFT code, r²SCAN DFPT Γ-point phonons, permittivity and Born charges with their ground state (32 atoms, 24 k-points, further k-points of its own for the field's response): 2.4 min on 16 vCPUs (AMD EPYC).", "pydefect, finite-size charge corrections, 63 runs: 1 to 4 s each on 4 vCPUs, summing to 2.9 min.", "Its runs, timed or not, include those on the perfect crystal, and the semilocal search for the defect's structures."]}}